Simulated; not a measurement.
{"formula": "Sr3P6O6N8", "space_group": "P-3", "property": "relaxed structure and formation energy", "method": {"name": "r²SCAN", "program": "dft", "known_error": "On compounds other than oxides and halides in our tests, it missed measured formation enthalpies by 0.06 eV per atom and volumes by 1.6% on average. Its competing phases and elements may have used one too. Put on one zero, their energies agreed within 0.13 meV per atom in nine of ten, but about one magnetic run in fifty ended in another state."}, "notes": ["A learned potential took the relaxation's first steps, and DFT finished it. No distortion of lower symmetry was looked for, except any that an order of spins or orbitals brings, so the crystal may be unstable against one.", "The hull is built from a list of measured and predicted phases of these elements, in the same method. Most of those were relaxed by a learned potential and then loosely by DFT, which in a few left the potential's cell as it was.", "A label such as Sr1 counts that element's sites, in the structure's order.", "Our list of phases has no other structure of this formula, so none was compared.", "The gap in r²SCAN is typically 20 to 30% too narrow, by our tests."], "values": {"formation_energy_eV_per_atom": -1.784, "energy_above_hull_meV_per_atom": 0, "cohesive_energy_eV_per_atom": 5.31, "band_gap_eV": 5.13, "gap_is_direct": true, "least_direct_gap_eV": 5.13, "density_g_per_cm3": 3.91, "volume_Å3_per_atom": 12.14, "magnetic_order": "none", "dimensions_of_bonding": 3, "is_polar": false, "nearest_neighbours_Å": {"P–O": 1.53, "P–N": 1.6, "Sr–O": 2.62}, "neighbours": {"Sr1": "6 O at 2.62 Å and 6 N at 3.32 Å", "Sr2": "6 O (3 at 2.66 and 3 at 2.89 Å) and 4 N (1 at 2.80 and 3 at 2.89 Å) [1 more N at 3.23 Å]", "P": "1 O at 1.53 Å and 3 N (1 at 1.60, 1 at 1.61 and 1 at 1.72 Å)", "O": "1 P at 1.53 Å and 3 Sr (1 at 2.62, 1 at 2.66 and 1 at 2.89 Å)", "N1": "3 P at 1.72 Å and 1 Sr at 2.80 Å", "N2": "2 P at 1.60 and 1.61 Å (126° apart) and 2 Sr at 2.89 and 3.32 Å"}, "shortest_distances_of_other_pairs_Å": {"Sr–P": 3.44}, "lowest_mixture_of_other_formulas": [{"formula": "SrP8N14", "space_group": "Cmcm", "share_of_atoms": 0.5, "formation_energy_eV_per_atom": -0.683, "structure_is_from": "OQMD"}, {"formula": "Sr3(PO4)2", "space_group": "R-3m", "share_of_atoms": 0.424, "formation_energy_eV_per_atom": -3.162, "structure_is_from": "the Materials Project"}, {"formula": "SrP2N4", "space_group": "P6_3", "share_of_atoms": 0.076, "formation_energy_eV_per_atom": -1.058, "structure_is_from": "the Materials Project"}], "energy_above_that_mixture_meV_per_atom": -21}, "measured": ["Measured at 293 K: a = 7.297 Å and c = 6.026 Å (Sedlmaier et al., Dalton Transactions, 2009; COD 7001313). The relaxed volume is 0.5% larger. In the measured cell, the relaxed fractional coordinates put every atom within 0.04 Å of its measured place.", "Measured: volume 12.08 Å³/atom (293 K, diffraction)."], "structure": {"cell": {"a": 7.312, "c": 6.031}, "sites": [["Sr", "1a", 0, 0, 0], ["Sr", "2d", "1/3", "2/3", 0.1158], ["P", "6g", 0.176, 0.3982, 0.6104], ["O", "6g", 0.0739, 0.3641, 0.8387], ["N", "2d", "1/3", "2/3", 0.58], ["N", "6g", 0.0275, 0.3302, 0.3942]], "relaxed_in": "r²SCAN", "before_relaxation": {"source": "a measured one from the Crystallography Open Database", "space_group": "P-3", "cell": {"a": 7.297, "c": 6.026}, "sites": [["Sr", "1a", 0, 0, 0], ["Sr", "2d", "1/3", "2/3", 0.116], ["P", "6g", 0.173, 0.3966, 0.6113], ["O", "6g", 0.0696, 0.3615, 0.8397], ["N", "2d", "1/3", "2/3", 0.5816], ["N", "6g", 0.0324, 0.3351, 0.3953]]}}, "notes_on_the_results": {"notes": ["Through its 6 O and 6 N, Sr1 shares faces with 6 Sr, edges with 6 P, and corners with 6 P. Through its 6 O and 4 N, Sr2 shares faces with 3 Sr, edges with 3 Sr and 3 P, and corners with 9 P. Through its 1 O and 3 N, P shares edges with 2 Sr, and corners with 4 Sr and 4 P (P–N–P 119 to 126°).", "The formation energy is relative to fcc Sr (ferromagnetic in r²SCAN, unlike the real metal; the moments lower that metal by about 8 meV per Sr atom), black P (measured enthalpies usually start from red P or else from white P, which lies higher), O₂ molecules and N₂ molecules.", "The relaxed crystal is itself among the listed phases, one from the Materials Project, and the Materials Project or the COD lists a sample in its space group.", "No moments survive from a start with parallel spins.", "The band gap is direct, at Γ. The valence bands are as high at A, to within 0.01 eV."]}, "run_times": {"relaxation_and_ground_state": ["r²SCAN single point, 2 runs (23 atoms): 5 s (4×4×4 k-mesh, spin-polarised) and 7 s (150 k-points) on 16 vCPUs.", "r²SCAN relaxation (23 atoms, 4×4×4 k-mesh, 6 steps): 10 s on 16 vCPUs (AMD EPYC).", "r²SCAN single point with band energies (23 atoms, 4×4×4 k-mesh, bands at 68 k-points): 10 s on 16 vCPUs (AMD EPYC).", "r²SCAN single point with band energies (23 atoms, 4×4×4 k-mesh, bands at 14 k-points): 11 s on 4 vCPUs (AMD EPYC).", "Together these used 9.3 vCPU-minutes."]}}